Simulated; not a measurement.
{"formula": "Co2MnTe6", "space_group": "C2/m", "property": "magnetic moments under pressure", "method": {"name": "r²SCAN+rVV10, from cells of slightly less and more volume with the shape and atoms relaxed, at 0 K", "program": "dft", "known_error": "In our tests of r²SCAN on three strongly magnetic metals, the net moment's fall with pressure was within 12% of the measured one in two of them, but three times too small in YFe₂, and in 29 crystals whose d ln m/d ln V was 1 or more, another meta-GGA found no magnetic order in half, and typically differed by a factor of two in the rest."}, "notes": ["Its molecules, chains or layers are only weakly bound to one another, so the modulus, and any slope per GPa, is rough.", "The values leave out spin–orbit coupling.", "The remaining notes are on the crystal's structure and ground state.", "r²SCAN+rVV10 can give a metal moments that are too large, or that the real one lacks, and can choose the wrong order."], "caution": "The crystal's structure or ground state is in some doubt; see the notes after the results.", "values": {"log_moment_slope_with_log_volume": 0.45, "hydrostatic_bulk_modulus_GPa": 37.7}, "structure": {"cell": {"a": 12.409, "b": 3.74, "c": 10.569, "beta": 115.77}, "sites": [["Co", "4i", 0.3373, 0, 0.6696], ["Mn", "2a", 0, 0, 0], ["Te", "4i", 0.0088, 0, 0.2577], ["Te", "4i", 0.3175, 0, 0.4205], ["Te", "4i", 0.3309, 0, 0.9069]], "relaxed_in": "r²SCAN+rVV10", "starting_structure": "a calculated one from the Alexandria database"}, "ground_state": {"method": "r²SCAN+rVV10", "program": "dft", "energy_above_hull_meV_per_atom": 44, "magnetic_order": "ferromagnetic", "kind_of_order_is_decided_in_this_method": false}, "notes_on_the_results": {"notes": ["With 2% less and more volume (steps of 0.02 in ln V), and the shape and atoms relaxed, in the same magnetic order, the pressure changes by +0.81 and −0.69 GPa, which is a bulk modulus of 37.7 GPa. Each 1% of volume changes a by 0.55%, b by 0.21% and c by 0.37%, and the angles too.", "The integral of the spin density's size, which is 0.50 μB per atom, changes by −0.92% when squeezed and by +0.88% when stretched, so d ln m/d ln V is 0.45. The net moment changes by −0.004 and +0.005 μB per formula unit.", "The remaining notes are on the crystal's structure and ground state.", "Started from a learned potential's guess instead, DFT relaxes the crystal into another form, with space group C2/m and 23.81 Å³ per atom, which is 14 meV per atom lower, and which the energy above the hull doesn't count.", "The magnetic order is undecided, since the lowest states are too close to rank with confidence."]}, "run_times": {"this_property": ["r²SCAN+rVV10 relaxation in a fixed cell, 9 runs (9 atoms, 432 k-points, spin-polarised): from 28 s (2 steps) to 69 s (4 steps) on 16 vCPUs, summing to 7.2 min."]}}